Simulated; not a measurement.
{"formula": "Hf6Fe5Co", "space_group": "Immm", "property": "relaxed structure and formation energy", "method": {"name": "r²SCAN", "program": "our DFT code", "known_error": "On magnetic metals in our tests, it missed measured formation enthalpies by 0.08 eV per atom and volumes by 2% on average. Its competing phases and elements may have used any of our builds. Put on one zero, their energies agreed within 0.13 meV per atom in nine of ten, but about one magnetic run in fifty ended in another state."}, "notes": ["A learned potential took the relaxation's first steps, and DFT finished it. No distortion of lower symmetry was looked for, except any that an order of spins or orbitals brings, so the crystal may be unstable against one.", "The values with spin–orbit coupling rest on a further run, with no atom moved and the spins started along c. All the others leave it out. In our tests on six compounds, our DFT code and VASP differed by 0.01 eV per atom on average in the coupling's effect on the formation energy.", "The hull is built from a list of measured and predicted phases of these elements, in the same method. Most of those were relaxed by a learned potential and then loosely by DFT, which in a few left the potential's cell as it was.", "In our tests the cohesive energies of 22 transition metals missed by 0.4 eV per atom on average, and a compound carries its elements' errors in proportion.", "The states at the Fermi level are averaged over about 0.1 eV.", "A label such as Hf1 counts that element's sites, in the structure's order.", "The formation energy is relative to hcp Hf, ferromagnetic bcc Fe and ferromagnetic fcc Co (lower in r²SCAN than its usual form).", "Our list of phases has no other structure of this formula, so none was compared.", "r²SCAN puts the magnetic metals Cr, Fe and Co too low in energy beside many of their compounds, so one that has been made can seem unstable, most of all where that element is among its competing phases. In our tests, the formation energies of CoSb, Co₂P, Zr₂Co, HfCo₂, FeGe, FeSi and Cr₃Si lay about 0.1 to 0.2 eV per atom above measured ones, but those of Pt's alloys with Cr or Fe (CrPt₃, FePt, FePt₃ and Fe₃Pt) lay about as far below.", "r²SCAN can give a metal moments that are too large, or that the real one lacks, and can choose the wrong order."], "structure": {"cell": {"a": 4.463, "b": 6.218, "c": 13.394}, "sites": [["Hf", "4g", 0, 0.2483, 0], ["Hf", "8l", 0, 0.2507, 0.3325], ["Fe", "2b", 0, 0.5, 0.5], ["Fe", "4i", 0, 0, 0.1657], ["Fe", "4j", 0.5, 0, 0.3328], ["Co", "2c", 0.5, 0.5, 0]], "relaxed_in": "r²SCAN", "before_relaxation": {"source": "a calculated one from the Alexandria database", "space_group": "Immm", "cell": {"a": 4.448, "b": 6.262, "c": 13.338}, "sites": [["Hf", "4g", 0, 0.249, 0], ["Hf", "8l", 0, 0.2504, 0.3328], ["Fe", "2b", 0, 0.5, 0.5], ["Fe", "4i", 0, 0, 0.166], ["Fe", "4j", 0.5, 0, 0.3328], ["Co", "2c", 0.5, 0.5, 0]]}}, "values": {"formation_energy_eV_per_atom": -0.181, "energy_above_hull_meV_per_atom": 48, "cohesive_energy_eV_per_atom": 5.7, "band_gap_eV": 0.0, "states_at_fermi_level_per_eV_per_atom": 0.33, "unenhanced_sommerfeld_coefficient_mJ_per_K2_per_mol_of_atoms": 0.78, "density_g_per_cm3": 12.59, "volume_Å3_per_atom": 15.49, "magnetic_order": "antiferromagnetic", "kind_of_order_is_decided_in_this_method": true, "net_moment_μB_per_formula_unit": 0.0, "formation_energy_with_spin_orbit_eV_per_atom": -0.192, "band_gap_with_spin_orbit_eV": 0.0, "states_at_fermi_level_with_spin_orbit_per_eV_per_atom": 0.34, "dimensions_of_bonding": 3, "is_polar": false, "nearest_neighbours_Å": {"Hf–Fe": 2.7, "Hf–Co": 2.73}, "neighbours": {"Hf1": "6 Fe (2 at 2.70, 2 at 2.71 and 2 at 2.73 Å), 2 Co at 2.73 Å and 6 Hf (1 at 3.09, 1 at 3.13 and 4 at 3.16 Å)", "Hf2": "7 Fe (1 at 2.70, 4 at 2.72 and 2 at 2.73 Å), 1 Co at 2.73 Å and 6 Hf at 3.10 to 3.16 Å", "Fe1": "8 Hf (4 at 2.71 and 4 at 2.73 Å), 2 Co at 3.11 Å and 4 Fe at 3.15 Å", "Fe2": "8 Hf (2 at 2.70, 4 at 2.72 and 2 at 2.73 Å) and 6 Fe (2 at 3.11, 2 at 3.15 and 2 at 3.16 Å)", "Fe3": "8 Hf (2 at 2.70, 4 at 2.72 and 2 at 2.73 Å), 4 Fe (2 at 3.11 and 2 at 3.16 Å) and 2 Co at 3.16 Å", "Co": "8 Hf at 2.73 Å and 6 Fe (2 at 3.11 and 4 at 3.16 Å)"}, "lowest_mixture_of_other_formulas": [{"formula": "HfFe2", "space_group": "Fd-3m", "share_of_atoms": 0.625, "formation_energy_eV_per_atom": -0.256, "structure_is_from": "the Materials Project"}, {"formula": "Hf", "share_of_atoms": 0.208}, {"formula": "HfCo", "space_group": "Pm-3m", "share_of_atoms": 0.167, "formation_energy_eV_per_atom": -0.412, "structure_is_from": "the Materials Project"}], "energy_above_that_mixture_meV_per_atom": 48}, "notes_on_the_results": {"notes": ["The relaxed crystal is itself among the listed phases, one from Alexandria."]}, "run_times": {"relaxation_and_ground_state": ["The learned potential PET-OMat, first guess at the structure, which DFT may not use (12 atoms): 8 s on 4 vCPUs (AMD EPYC).", "Our DFT code, r²SCAN single point, 27 runs (12 atoms): from 17 s (200 k-points, light settings) to 2.8 min (200 k-points, spin-polarised, light settings) on 4 vCPUs, summing to 30 min.", "Our DFT code, r²SCAN single point, 26 runs (spin-polarised): from 13 s (24 atoms, 100 k-points, light settings) to 4.3 min (24 atoms, 120 k-points, light settings) on 16 vCPUs, summing to 30 min.", "Our DFT code, r²SCAN relaxation, 6 runs (spin-polarised): from 32 s (12 atoms, 200 k-points, 8 steps) to 98 s (12 atoms, 480 k-points, 4 steps) on 16 vCPUs, summing to 6.9 min.", "Our DFT code, r²SCAN single point (12 atoms, 144 k-points, spin-polarised, light settings): 88 s on 4 vCPUs (Intel Xeon).", "Our DFT code, r²SCAN single point with band energies (24 atoms, 240 k-points, bands at 131 k-points, spin-polarised): 5.3 min on 16 vCPUs (Intel Xeon).", "Our DFT code, r²SCAN single point with density of states (24 atoms, 64 k-points, 512-point k-mesh for the density of states, spin-polarised): 73 s on 16 vCPUs (Intel Xeon).", "Our DFT code, r²SCAN+SOC single point with density of states (24 atoms, 64 k-points, 512-point k-mesh for the density of states): 4.8 min on 16 vCPUs (AMD EPYC).", "Together these used 15 vCPU-hours."]}}